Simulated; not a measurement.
{"formula": "HfZr3O8", "space_group": "P1", "property": "surface energy and band edges", "of": {"face": "(1 1 1)", "terminations": ["half a plane of O, with 2 O at 0.83 Å beneath it as cut", "half a plane of O, with O at 0.28 Å and O at 0.41 Å beneath it as cut"]}, "method": {"name": "r²SCAN on a slab", "program": "dft"}, "notes": ["The cut leaves half of one plane on each side, and a face that ends in a whole plane can have very different values.", "The cut breaks 13.1 Zr–O (2.04 to 2.27 Å) and 3.3 Hf–O (2.13 to 2.14 Å) bonds per nm², for the two new faces together.", "The slab's two sides differ, so its energy and stress are their means, and any pair of numbers is in the order of the terminations.", "The slab is bare and stoichiometric. A learned potential (PET-OMat) chose its cut.", "The values leave out spin–orbit coupling.", "The remaining notes are on the crystal's structure and ground state.", "The gap in r²SCAN is typically 20 to 30% too narrow, by our tests."], "caution": "Some of these results are doubtful; see the notes after them.", "values": {"mean_surface_energy_J_per_m2": null, "ionisation_energy_eV": null, "electron_affinity_eV": null}, "structure": {"cell": {"a": 5.062, "b": 5.088, "c": 5.276, "alpha": 89.92, "beta": 89.98, "gamma": 89.85}, "sites": [["Hf", "1a", 0, 0, 0], ["Zr", "1a", 0.0015, 0.4996, 0.5627], ["Zr", "1a", 0.534, 0.9992, 0.501], ["Zr", "1a", 0.5339, 0.4999, 0.0624], ["O", "1a", 0.1996, 0.8585, 0.6688], ["O", "1a", 0.2, 0.3551, 0.8999], ["O", "1a", 0.3337, 0.8597, 0.1672], ["O", "1a", 0.3392, 0.361, 0.4006], ["O", "1a", 0.732, 0.7508, 0.8025], ["O", "1a", 0.7329, 0.2495, 0.7626], ["O", "1a", 0.8059, 0.7519, 0.3005], ["O", "1a", 0.807, 0.2502, 0.261]], "relaxed_in": "r²SCAN", "starting_structure": "an ordered model of a disordered alloy, made by putting other elements into a structure from the Materials Project or the Crystallography Open Database and relaxing it with the learned potential PET-OMat", "slab": {"atoms": 144, "thickness_A": 17.8, "surface_cell": {"a": 7.31, "b": 12.52, "gamma": 88.6}}}, "ground_state": {"method": "r²SCAN", "program": "dft", "energy_above_hull_meV_per_atom": 18, "magnetic_order": "none"}, "notes_on_the_results": {"notes": ["As cut, the slab has an electric field inside, from a polar cut or from charge that passes between its sides, and it wasn't relaxed. Another termination of this face needn't have one. Such a field tilts a slab's levels, and makes its energy depend on its thickness. So its figures are unreliable, and none is given as a value."], "on_the_method": {"known_error": "None applies, since it gives no value."}}, "run_times": {"this_property": ["The learned potential PET-OMat, first guess at the structure, which DFT may not use (12 atoms): 9 s on 4 vCPUs (AMD EPYC).", "The learned potential PET-OMat, screening and relaxations of candidate slabs, 5 runs (at most 128 atoms): from 73 s (1 face) to 3.6 min (12 faces) on 16 vCPUs, summing to 11 min.", "r²SCAN single point, 30 runs: from 9 s (24 atoms, 54 k-points) to 12 min (144 atoms, 40 k-points, cell with vacuum) on 16 vCPUs (AMD EPYC), summing to 69 min.", "r²SCAN single point, 5 runs (12 atoms): from 11 s (81 k-points) to 14 s (80 k-points) on 4 vCPUs (AMD EPYC), summing to 64 s.", "r²SCAN relaxation in a fixed cell, 4 runs (6 k-points, cell with vacuum): from 70 s (96 atoms, 6 steps) to 3.2 min (144 atoms, 6 steps) on 16 vCPUs (AMD EPYC), summing to 8.5 min.", "r²SCAN single point with band energies, 2 runs (144 atoms, 6 k-points, bands at 17 k-points, cell with vacuum): 3.5 to 4.7 min each on 16 vCPUs (AMD EPYC).", "r²SCAN single point with band energies, 2 runs (12 atoms, bands at 1 k-point): 8 s (36 k-points) and 10 s (48 k-points) on 4 vCPUs (AMD EPYC).", "HSE06 single point with band energies (12 atoms, 36 k-points, bands at 3 k-points): 55 s on 16 vCPUs (Intel Xeon).", "HSE06 single point, 2 runs (96 atoms, 2 k-points, cell with vacuum): 36 to 39 min each on 16 vCPUs (AMD EPYC).", "Together these used 46 vCPU-hours.", "These runs were for 9 cuts of its faces together."]}}